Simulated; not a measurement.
{"subject": "Diffusion of Si along the Σ7 (0001) twist boundary of Ru (hcp)", "series": ["Solutes and the host's own atoms diffusing along the Σ7 (0001) twist boundary of Ru (hcp), in which the moving element changes", "Diffusion of Si along grain boundaries of Ru (hcp), in which the boundary changes", "Diffusion of Si along the Σ7 (0001) twist boundary of metals, in which the host changes"], "method": "Plane-wave PAW r²SCAN, at a cutoff of 450 eV, with no spin–orbit coupling, zero-point energy, tunnelling or entropy. The periodic cell has 252 sites and one defect, 12.4 Å from its images. Its size is fixed, as are the atoms at its second boundary, 12.9 Å away. The perfect crystal's cell has 96 sites, and meshes that are about as dense. A learned potential proposed the defect's forms and the hops between them, some of several atoms at once, within about 4.5 Å of the boundary. An optimiser of ours then relaxed on r²SCAN's forces the forms that might be lowest, and the forms and saddles of the lowest routes, aiming at 0.03 eV/Å, on 4 k-points and with a Gaussian smearing of 0.25 eV. Those runs had no spin. It passed by those of the host's hops that the potential, corrected by the case's DFT results, put about 0.3 eV or more under their route's top. Hops in which atoms pass from site to site in a ring round the cell were left out. Each relaxed hop was traced from end to end, in steps that move no atom by more than about 1 Å, so a short one may have no points but its ends and its top. No frequencies were calculated. Each energy is a single point on 20 k-points, with a search for lower electronic states, extrapolated from a smearing of 0.15 eV. There the program solves a few k-points and interpolates to the rest, and the search's trials take a coarser mesh. The other methods are such single points on r²SCAN's deciding structures, on 20 k-points, scaled to their own volume of Ru: PBEsol (360 eV, lengths × 0.9954) and RPBE (360 eV, lengths × 1.0116). Lengths, charges and moments are r²SCAN's. A route is a chain of hops that carries Si on without end, at least partly along the named direction, and its migration barrier is its highest point over that defect's lowest form. A guest and its vacancy or extra atom travel together, within about half the cell's width, so routes on which they part are left out. Each activation energy counts from the lowest state in its own cell, so where the boundary binds the mover it can have a higher one than the crystal and still carry more. An activation energy adds the cost of forming that defect from the lowest state of Si in the same cell, with the host's atoms taken from or given to the perfect crystal.", "known_errors": "In random cases without a gap, a second search, twice as hard and on another potential, changed the easiest direction's value by 0.03 eV on average (2% of the mean value), and by over 0.1 eV in 4 of 32, and the other direction's by 0.02 eV on average (1% of the mean value), and by over 0.1 eV in 3 of 32. In tests, mostly of metals' grain boundaries, a new search in a cell of about twice the area changed the easiest direction's value by 0.15 eV on average (8% of the mean value), and by over 0.1 eV in 7 of 12, and the other direction's by 0.13 eV on average (6% of the mean value), and by over 0.1 eV in 3 of 11. One ordered boundary or interface at 0 K isn't a real one, which is more disordered and has many routes.", "lab_check": "This sort missed its lab check, of activation energies in metals. Differences between guests in one metal were off by 0.41 eV, or 148% of their measured size. Differences between metals' self-diffusion were off by 0.50 eV, or 54% of their measured size. Most guests' measurements are of the triple product, which includes segregation, and were compared with the route's top over the guest in the perfect crystal. The median of three of our higher-energy boundaries stood for a polycrystal. Each was taken in its easiest direction, though a real polycrystal needs the harder ones too.", "clean_boundary": {"method": "r²SCAN", "crystal": "hcp", "sigma": 7, "disorientation_deg": 21.79, "energy_J_m2": 1.159, "excess_volume_A": 0.14, "work_of_separation_J_m2": 4.52, "roomiest_hole_radius_A": 1.98, "roomiest_hole_radius_in_the_bulk_A": 1.89, "repeat_in_coincidence_cells": 1, "found_by": "A search of 5,149 trials on interatomic potentials, ranked by the learned PET-MAD, varied the grains' slide, the boundary's number of atoms and its repeat, at the crystal's composition. r²SCAN relaxed the lowest candidates, and this is the lowest of those that ended soundly, or the simplest that ties with it. Another form lies within 3% of its energy."}, "in_the_perfect_crystal": [{"defect": "Si on a site", "searched": {"PET-MAD": {"starts": 5, "forms": 1}, "r²SCAN": {"forms": 1}}, "forms": [{"form": "A", "Si": {"neighbours_A": {"Ru": [2.64, 2.64, 2.64, 2.64, 2.64, 2.64, 2.71, 2.71, 2.71, 2.71, 2.71, 2.72]}, "next_atom_beyond_those_A": 3.78, "Voronoi_volume_A3": 13.5, "from_the_nearest_Ru_site_A": 0.0, "Bader_charge_e": 0.35}, "over_the_lowest_form_eV": {"r²SCAN": 0.0}}], "lowest_form_over_the_lowest_state_of_Si_here_eV": {"r²SCAN": 0.0, "PBEsol": 0.0, "RPBE": 0.0}}, {"defect": "Si in place of Ru, with one Ru vacancy", "searched": {"PET-MAD": {"starts": 40, "forms": 11, "paths": 30}, "r²SCAN": {"forms": 4, "paths": 2, "further_tops_looked_at": 1}}, "forms": [{"form": "A", "Si": {"neighbours_A": {"Ru": [2.61, 2.61, 2.66, 2.66, 2.66, 2.66, 2.66, 2.7, 2.7, 2.73, 2.73]}, "next_atom_beyond_those_A": 3.77, "Voronoi_volume_A3": 14.5, "from_the_nearest_Ru_site_A": 0.02, "Bader_charge_e": 0.31}, "emptiest_Ru_site_before_it_was_emptied": {"neighbours_A": {"Ru": [2.64, 2.64, 2.64, 2.64, 2.64, 2.64, 2.7, 2.7, 2.7, 2.7, 2.7, 2.7]}, "next_atom_beyond_those_A": 3.78, "Voronoi_volume_A3": 13.5}, "nearest_atom_to_that_site_now_A": 2.6, "Si_to_that_A": 2.62, "over_the_lowest_form_eV": {"r²SCAN": 0.0}}, {"form": "B", "Si": {"neighbours_A": {"Ru": [2.63, 2.63, 2.63, 2.63, 2.64, 2.64, 2.66, 2.68, 2.73, 2.74, 2.75]}, "next_atom_beyond_those_A": 3.75, "Voronoi_volume_A3": 14.5, "from_the_nearest_Ru_site_A": 0.04, "Bader_charge_e": 0.3}, "emptiest_Ru_site_before_it_was_emptied": {"neighbours_A": {"Ru": [2.64, 2.64, 2.64, 2.64, 2.64, 2.64, 2.7, 2.7, 2.7, 2.7, 2.7, 2.7]}, "next_atom_beyond_those_A": 3.78, "Voronoi_volume_A3": 13.5}, "nearest_atom_to_that_site_now_A": 2.61, "Si_to_that_A": 2.71, "over_the_lowest_form_eV": {"r²SCAN": 0.09}}], "lowest_form_over_the_lowest_state_of_Si_here_eV": {"r²SCAN": 2.53, "PBEsol": 2.74, "RPBE": 2.38}, "main_hops": [{"hop": 1, "between_forms": ["A", "A"], "atoms_that_move_A": [["Si", 2.6]], "Si_at_the_top": {"neighbours_A": {"Ru": [2.37, 2.37, 2.37, 2.37]}, "next_atom_beyond_those_A": 2.99, "Voronoi_volume_A3": 16.8, "Bader_charge_e": 0.76}, "top_over_its_two_ends_eV": {"r²SCAN": [0.66, 0.66]}, "top_over_the_lowest_form_eV": {"r²SCAN": 0.66}}, {"hop": 2, "between_forms": ["A", "B"], "atoms_that_move_A": [["Ru", 2.58]], "Ru_at_the_top": {"neighbours_A": {"Si": [2.35], "Ru": [2.42, 2.5, 2.63, 2.79, 2.83]}, "next_atom_beyond_those_A": 3.06, "Voronoi_volume_A3": 17.2, "Bader_charge_e": -0.17}, "top_over_its_two_ends_eV": {"r²SCAN": [1.79, 1.7]}, "top_over_the_lowest_form_eV": {"r²SCAN": 1.79}}], "lowest_route_in_any_direction": {"hops_in_a_repeat": 6, "repeat_A": 4.26, "highest_hop": 2, "migration_barrier_eV": {"r²SCAN": 1.79, "PBEsol": 1.88, "RPBE": 1.64}}}, {"defect": "Si as an interstitial, or on a site beside an interstitial Ru atom", "not_calculated": "The learned potential put this defect's forms, and any routes that it found, over 1 eV above another's."}], "at_the_boundary": [{"defect": "Si on a site", "searched": {"PET-MAD": {"starts": 22, "forms": 6}, "r²SCAN": {"forms": 3}}, "forms": [{"form": "A", "Si": {"height_A": 1.25, "neighbours_A": {"Ru": [2.41, 2.5, 2.52, 2.6, 2.63, 2.64, 2.74, 2.79, 2.8, 2.81]}, "next_atom_beyond_those_A": 3.13, "Voronoi_volume_A3": 13.9, "from_the_nearest_Ru_site_A": 0.09, "Bader_charge_e": 0.44}, "over_the_lowest_form_eV": {"r²SCAN": 0.0}}, {"form": "B", "Si": {"height_A": 1.14, "neighbours_A": {"Ru": [2.5, 2.61, 2.63, 2.64, 2.64, 2.65, 2.66, 2.71, 2.73, 2.79, 2.83]}, "next_atom_beyond_those_A": 3.13, "Voronoi_volume_A3": 13.8, "from_the_nearest_Ru_site_A": 0.06, "Bader_charge_e": 0.35}, "over_the_lowest_form_eV": {"r²SCAN": 0.08}}], "lowest_form_over_the_lowest_state_of_Si_here_eV": {"r²SCAN": 0.0, "PBEsol": 0.0, "RPBE": 0.0}}, {"defect": "Si in place of Ru, with one Ru vacancy", "searched": {"PET-MAD": {"starts": 192, "forms": 165, "paths": 377}, "r²SCAN": {"forms": 19, "paths": 7, "further_tops_looked_at": 8}}, "forms": [{"form": "A", "Si": {"height_A": 1.24, "neighbours_A": {"Ru": [2.4, 2.52, 2.53, 2.57, 2.6, 2.64, 2.75, 2.83, 2.83, 3.06]}, "next_atom_beyond_those_A": 3.31, "Voronoi_volume_A3": 14.7, "from_the_nearest_Ru_site_A": 0.13, "Bader_charge_e": 0.43}, "emptiest_Ru_site_before_it_was_emptied": {"height_A": 1.19, "neighbours_A": {"Ru": [2.48, 2.58, 2.58, 2.63, 2.63, 2.65, 2.73, 2.75, 2.75, 2.75]}, "next_atom_beyond_those_A": 3.11, "Voronoi_volume_A3": 14.1}, "nearest_atom_to_that_site_now_A": 2.34, "Si_to_that_A": 2.79, "over_the_lowest_form_eV": {"r²SCAN": 0.0}}, {"form": "B", "Si": {"height_A": 1.22, "neighbours_A": {"Ru": [2.39, 2.49, 2.55, 2.59, 2.63, 2.65, 2.73, 2.78, 2.79, 2.84, 3.02]}, "next_atom_beyond_those_A": 3.46, "Voronoi_volume_A3": 13.8, "from_the_nearest_Ru_site_A": 0.11, "Bader_charge_e": 0.43}, "emptiest_Ru_site_before_it_was_emptied": {"height_A": 1.19, "neighbours_A": {"Ru": [2.48, 2.58, 2.58, 2.63, 2.63, 2.65, 2.73, 2.75, 2.75, 2.75]}, "next_atom_beyond_those_A": 3.11, "Voronoi_volume_A3": 14.1}, "nearest_atom_to_that_site_now_A": 2.28, "Si_to_that_A": 3.33, "over_the_lowest_form_eV": {"r²SCAN": 0.03}}, {"form": "C", "Si": {"height_A": 1.13, "neighbours_A": {"Ru": [2.52, 2.61, 2.63, 2.64, 2.64, 2.64, 2.68, 2.69, 2.77, 2.79]}, "next_atom_beyond_those_A": 3.1, "Voronoi_volume_A3": 14.8, "from_the_nearest_Ru_site_A": 0.05, "Bader_charge_e": 0.3}, "emptiest_Ru_site_before_it_was_emptied": {"height_A": 1.19, "neighbours_A": {"Ru": [2.48, 2.58, 2.58, 2.63, 2.63, 2.65, 2.73, 2.75, 2.75, 2.75]}, "next_atom_beyond_those_A": 3.11, "Voronoi_volume_A3": 14.1}, "nearest_atom_to_that_site_now_A": 2.36, "Si_to_that_A": 2.74, "over_the_lowest_form_eV": {"r²SCAN": 0.07}}, {"form": "D", "Si": {"height_A": 1.15, "neighbours_A": {"Ru": [2.48, 2.59, 2.6, 2.6, 2.65, 2.65, 2.65, 2.71, 2.71, 2.83]}, "next_atom_beyond_those_A": 3.13, "Voronoi_volume_A3": 14.4, "from_the_nearest_Ru_site_A": 0.08, "Bader_charge_e": 0.34}, "emptiest_Ru_site_before_it_was_emptied": {"height_A": 1.19, "neighbours_A": {"Ru": [2.48, 2.58, 2.58, 2.63, 2.63, 2.65, 2.73, 2.75, 2.75, 2.75]}, "next_atom_beyond_those_A": 3.11, "Voronoi_volume_A3": 14.1}, "nearest_atom_to_that_site_now_A": 2.33, "Si_to_that_A": 2.81, "over_the_lowest_form_eV": {"r²SCAN": 0.11}}, {"form": "E", "Si": {"height_A": 1.25, "neighbours_A": {"Ru": [2.4, 2.5, 2.53, 2.6, 2.63, 2.67, 2.7, 2.75, 2.76]}, "next_atom_beyond_those_A": 3.17, "Voronoi_volume_A3": 14.6, "from_the_nearest_Ru_site_A": 0.09, "Bader_charge_e": 0.41}, "emptiest_Ru_site_before_it_was_emptied": {"height_A": 1.16, "neighbours_A": {"Ru": [2.6, 2.61, 2.62, 2.63, 2.65, 2.7, 2.7, 2.72, 2.73, 2.74, 2.75]}, "next_atom_beyond_those_A": 3.11, "Voronoi_volume_A3": 14.0}, "nearest_atom_to_that_site_now_A": 2.5, "Si_to_that_A": 2.79, "over_the_lowest_form_eV": {"r²SCAN": 0.35}}, {"form": "F", "Si": {"height_A": 1.14, "neighbours_A": {"Ru": [2.48, 2.61, 2.63, 2.64, 2.64, 2.65, 2.67, 2.68, 2.71, 2.78, 3.09]}, "next_atom_beyond_those_A": 3.47, "Voronoi_volume_A3": 14.3, "from_the_nearest_Ru_site_A": 0.06, "Bader_charge_e": 0.32}, "emptiest_Ru_site_before_it_was_emptied": {"height_A": 1.09, "neighbours_A": {"Ru": [2.65, 2.65, 2.65, 2.66, 2.66, 2.66, 2.72, 2.72, 2.72, 2.74, 2.74, 2.74]}, "next_atom_beyond_those_A": 3.81, "Voronoi_volume_A3": 13.8}, "nearest_atom_to_that_site_now_A": 2.54, "Si_to_that_A": 2.77, "over_the_lowest_form_eV": {"r²SCAN": 0.55}}], "lowest_form_over_the_lowest_state_of_Si_here_eV": {"r²SCAN": 1.7, "PBEsol": 1.88, "RPBE": 1.59}, "main_hops": [{"hop": 1, "between_forms": ["E", "D"], "atoms_that_move_A": [["Si", 2.85]], "Si_at_the_top": {"height_A": 1.22, "neighbours_A": {"Ru": [2.33, 2.37, 2.41, 2.45, 2.64]}, "next_atom_beyond_those_A": 2.92, "Voronoi_volume_A3": 16.6, "Bader_charge_e": 0.69}, "top_over_its_two_ends_eV": {"r²SCAN": [0.49, 0.73]}, "top_over_the_lowest_form_eV": {"r²SCAN": 0.84}}, {"hop": 2, "between_forms": ["one that isn't listed", "F"], "atoms_that_move_A": [["Ru", 2.64]], "Ru_at_the_top": {"height_A": 1.06, "neighbours_A": {"Si": [2.4], "Ru": [2.47, 2.57, 2.64, 2.7, 2.72, 2.83, 2.85]}, "next_atom_beyond_those_A": 3.29, "Voronoi_volume_A3": 16.8, "Bader_charge_e": -0.08, "moment_muB": 0.91}, "top_over_the_lowest_form_eV": {"r²SCAN": 1.51}}, {"hop": 3, "between_forms": ["C", "F"], "atoms_that_move_A": [["Ru", 2.55]], "Ru_at_the_top": {"height_A": 1.06, "neighbours_A": {"Ru": [2.42, 2.56, 2.62, 2.63, 2.67], "Si": [2.47]}, "next_atom_beyond_those_A": 3.01, "Voronoi_volume_A3": 16.9, "Bader_charge_e": -0.04, "moment_muB": 0.6}, "top_over_its_two_ends_eV": {"r²SCAN": [1.51, 1.04]}, "top_over_the_lowest_form_eV": {"r²SCAN": 1.59}}], "lowest_route_along_[3-1-20]": {"hops_in_a_repeat": 10, "repeat_A": {"[3-1-20]": 6.2, "[-15-40]": 3.58}, "highest_hop": 3, "migration_barrier_eV": {"r²SCAN": 1.59, "PBEsol": 1.66, "RPBE": 1.48}}, "lowest_route_along_[-15-40]": {"hops_in_a_repeat": 10, "repeat_A": {"[3-1-20]": 6.2, "[-15-40]": 3.58}, "highest_hop": 3, "migration_barrier_eV": {"r²SCAN": 1.59, "PBEsol": 1.66, "RPBE": 1.48}}}, {"defect": "Si as an interstitial, or on a site beside an interstitial Ru atom", "searched": {"PET-MAD": {"starts": 139, "forms": 40, "paths": 198}, "r²SCAN": {"forms": 5, "paths": 4, "further_tops_looked_at": 2}}, "forms": [{"form": "A", "Si": {"height_A": 0.0, "neighbours_A": {"Ru": [2.16, 2.17, 2.24, 2.24, 2.27, 2.27]}, "next_atom_beyond_those_A": 3.19, "Voronoi_volume_A3": 11.2, "from_the_nearest_Ru_site_A": 1.7, "Bader_charge_e": 1.7}, "over_the_lowest_form_eV": {"r²SCAN": 0.0}}, {"form": "B", "Si": {"height_A": 0.93, "neighbours_A": {"Ru": [2.22, 2.26, 2.41, 2.43, 2.51, 2.54, 2.7]}, "next_atom_beyond_those_A": 2.8, "Voronoi_volume_A3": 12.4, "from_the_nearest_Ru_site_A": 0.8, "Bader_charge_e": 1.04}, "Ru_atom_farthest_off_a_site": {"height_A": 1.06, "neighbours_A": {"Si": [2.22], "Ru": [2.32, 2.33, 2.57, 2.58, 2.71, 2.75, 2.78, 2.8]}, "next_atom_beyond_those_A": 3.2, "Voronoi_volume_A3": 12.9, "from_the_nearest_Ru_site_A": 1.47}, "Si_to_that_A": 2.22, "host_atoms_well_off_their_sites": 2, "over_the_lowest_form_eV": {"r²SCAN": 0.72}}, {"form": "C", "Si": {"height_A": 1.64, "neighbours_A": {"Ru": [2.14, 2.24, 2.26, 2.27, 2.29]}, "next_atom_beyond_those_A": 2.71, "Voronoi_volume_A3": 11.5, "from_the_nearest_Ru_site_A": 1.14, "Bader_charge_e": 1.52}, "host_atoms_well_off_their_sites": 1, "over_the_lowest_form_eV": {"r²SCAN": 1.23}}], "lowest_form_over_the_lowest_state_of_Si_here_eV": {"r²SCAN": 2.75, "PBEsol": 3.03, "RPBE": 2.55}, "main_hops": [{"hop": 1, "between_forms": ["C", "one that isn't listed"], "atoms_that_move_A": [["Si", 1.71], ["Ru", 0.99], ["Ru", 0.95]], "Si_at_the_top": {"height_A": 1.7, "neighbours_A": {"Ru": [2.16, 2.17, 2.21, 2.3, 2.42, 2.44, 2.59]}, "next_atom_beyond_those_A": 3.1, "Voronoi_volume_A3": 11.4, "Bader_charge_e": 1.42}, "top_over_the_lowest_form_eV": {"r²SCAN": 1.43}}, {"hop": 2, "between_forms": ["B", "one that isn't listed"], "atoms_that_move_A": [["Ru", 1.12], ["Si", 1.1], ["Ru", 0.93]], "Si_at_the_top": {"height_A": 1.71, "neighbours_A": {"Ru": [2.13, 2.17, 2.18, 2.35, 2.46, 2.49, 2.55]}, "next_atom_beyond_those_A": 2.87, "Voronoi_volume_A3": 11.2, "Bader_charge_e": 1.5}, "top_over_the_lowest_form_eV": {"r²SCAN": 1.46}}, {"hop": 3, "between_forms": ["B", "C"], "atoms_that_move_A": [["Si", 1.9], ["Ru", 1.18], ["Ru", 0.95], ["Ru", 0.93]], "Si_at_the_top": {"height_A": 1.71, "neighbours_A": {"Ru": [2.13, 2.17, 2.18, 2.35, 2.46, 2.48, 2.56]}, "next_atom_beyond_those_A": 2.87, "Voronoi_volume_A3": 11.2, "Bader_charge_e": 1.5}, "top_over_its_two_ends_eV": {"r²SCAN": [0.74, 0.23]}, "top_over_the_lowest_form_eV": {"r²SCAN": 1.46}}], "lowest_route_along_[3-1-20]": {"hops_in_a_repeat": 6, "repeat_A": {"[3-1-20]": 6.19, "[-15-40]": 3.58}, "highest_hop": 3, "migration_barrier_eV": {"r²SCAN": 1.46, "PBEsol": 1.52, "RPBE": 1.37}}, "lowest_route_along_[-15-40]": {"hops_in_a_repeat": 6, "repeat_A": {"[3-1-20]": 6.19, "[-15-40]": 3.58}, "highest_hop": 3, "migration_barrier_eV": {"r²SCAN": 1.46, "PBEsol": 1.52, "RPBE": 1.37}}}], "result": {"in the perfect crystal": {"carried_in_r²SCAN_by": "Si in place of Ru, with one Ru vacancy", "activation_energy_eV": {"r²SCAN": 4.32, "PBEsol": 4.62, "RPBE": 4.01}}, "along [3-1-20]": {"carried_in_r²SCAN_by": "Si in place of Ru, with one Ru vacancy", "activation_energy_eV": {"r²SCAN": 3.29, "PBEsol": 3.54, "RPBE": 3.08}}, "along [-15-40]": {"carried_in_r²SCAN_by": "Si in place of Ru, with one Ru vacancy", "activation_energy_eV": {"r²SCAN": 3.29, "PBEsol": 3.54, "RPBE": 3.08}}, "segregation_energy_eV_negative_if_bound": {"r²SCAN": -0.62, "PBEsol": -0.64, "RPBE": -0.59}, "easiest_top_over_the_lowest_state_in_the_perfect_crystal_eV": {"r²SCAN": 2.67, "PBEsol": 2.89, "RPBE": 2.48}, "easiest_direction_less_the_perfect_crystal_eV": {"r²SCAN": -1.03, "PBEsol": -1.09, "RPBE": -0.93}, "agreement": "The methods agree on the sign. In r²SCAN, PBEsol and RPBE the activation energy is lower along the boundary. They span 0.16 eV, or 15% of the largest.", "with_the_segregation_energy_counted": {"about": "That difference plus the segregation energy is the change in the activation energy of the flux of Si, while it's dilute and in equilibrium with the perfect crystal. A strongly bound one soon fills its sites, and then gains less.", "easiest_direction_less_the_perfect_crystal_eV": {"r²SCAN": -1.65, "PBEsol": -1.73, "RPBE": -1.53}, "agreement": "The methods agree on the sign. In r²SCAN, PBEsol and RPBE that flux has a lower activation energy along the boundary. They span 0.20 eV, or 12% of the largest."}, "log10_rates": {"about": "The common logarithm of (kT/h) exp(−E/kT), per second, with that activation energy as E. The prefactor is assumed, and entropies and correlation are left out, so it may be off by a few powers of ten.", "at_100_C": {"easiest direction": {"r²SCAN": -31.5, "PBEsol": -34.9, "RPBE": -28.7, "spread": 6.2}, "perfect crystal": {"r²SCAN": -45.5, "PBEsol": -49.5, "RPBE": -41.3, "spread": 8.2}}, "at_400_C": {"easiest direction": {"r²SCAN": -11.5, "PBEsol": -13.4, "RPBE": -9.9, "spread": 3.5}, "perfect crystal": {"r²SCAN": -19.2, "PBEsol": -21.4, "RPBE": -16.9, "spread": 4.5}}}}, "structures": {"of": "Si in place of Ru, with one Ru vacancy, at the boundary, relaxed in r²SCAN", "cell_A": [[12.3917, 0.0, 0.0], [-6.1959, 10.7316, 0.0], [0.0, 0.0, 25.8435]], "boundary_at_z_A": 12.92, "symbols": "Ru Ru Ru Ru Ru Ru Ru Ru Ru Ru Ru Ru Ru Ru Ru Ru Ru Ru Ru Ru Ru Ru Ru Ru Ru Ru Ru Ru Ru Ru Ru Ru Ru Ru Ru Ru Ru Ru Ru Ru Ru Ru Ru Ru Ru Ru Ru Ru Ru Ru Ru Ru Ru Ru Ru Ru Ru Ru Ru Ru Ru Ru Ru Ru Ru Ru Ru Ru Ru Ru Ru Ru Ru Ru Ru Ru Ru Ru Ru Ru Ru Ru Ru Ru Ru Ru Ru Ru Ru Ru Ru Ru Ru Ru Ru Ru Ru Ru Ru Ru Ru Ru Ru Ru Ru Ru Ru Ru Ru Ru Ru Ru Ru Ru Ru Ru Ru Ru Ru Ru Ru Ru Ru Ru Ru Ru Ru Ru Ru Ru Ru Ru Ru Ru Ru Ru Ru Ru Ru Ru Ru Ru Ru Ru Ru Ru Ru Ru Ru Ru Ru Ru Ru Ru Ru Ru Ru Ru Ru Ru Ru Ru Ru Ru Ru Ru Ru Ru Ru Ru Ru Ru Ru Ru Ru Ru Ru Ru Ru Ru Ru Ru Ru Ru Ru Ru Ru Ru Ru Ru Ru Ru Ru Ru Ru Ru Ru Ru Ru Ru Ru Ru Ru Ru Ru Ru Ru Ru Ru Ru Ru Ru Ru Ru Ru Ru Ru Ru Ru Ru Ru Ru Ru Ru Ru Ru Ru Ru Ru Ru Ru Ru Ru Ru Ru Ru Ru Ru Ru Ru Ru Ru Ru Ru Ru Ru Ru Ru Ru Ru Si", "lowest_form_A": [[2.06, 3.58, 1.09], [-0.6, 4.1, 1.16], [-2.34, 2.05, 1.16], [-3.25, 4.58, 1.16], [0.36, 1.55, 1.19], [1.16, 6.06, 1.19], [4.67, 3.12, 1.19], [-4.67, 3.12, 24.66], [-0.36, 1.55, 24.66], [-1.16, 6.06, 24.66], [2.34, 2.05, 24.69], [3.25, 4.58, 24.69], [0.6, 4.1, 24.69], [-2.06, 3.58, 24.75], [8.26, 7.15, 1.09], [5.6, 7.68, 1.16], [3.85, 5.62, 1.16], [2.94, 8.16, 1.16], [6.56, 5.12, 1.19], [7.35, 9.64, 1.19], [10.87, 6.7, 1.19], [1.52, 6.7, 24.66], [5.83, 5.12, 24.66], [5.04, 9.64, 24.66], [8.54, 5.62, 24.69], [9.45, 8.16, 24.69], [6.8, 7.68, 24.69], [4.13, 7.15, 24.75], [2.06, 10.73, 1.09], [-0.6, 11.26, 1.16], [-2.34, 9.2, 1.16], [-3.25, 11.74, 1.16], [0.36, 8.7, 1.19], [1.16, 13.22, 1.19], [4.67, 10.27, 1.19], [-4.67, 10.27, 24.66], [-0.36, 8.7, 24.66], [-1.16, 13.22, 24.66], [2.34, 9.2, 24.69], [3.25, 11.74, 24.69], [0.6, 11.26, 24.69], [-2.06, 10.73, 24.75], [-4.71, 4.07, 3.26], [-1.18, 1.03, 3.26], [-0.32, 5.62, 3.26], [3.23, 2.55, 3.26], [0.59, 3.07, 3.26], [2.36, 5.1, 3.26], [-2.07, 3.57, 3.3], [2.06, 3.57, 5.38], [-2.37, 2.03, 5.38], [-0.59, 4.08, 5.38], [-3.25, 4.59, 5.39], [0.3, 1.52, 5.39], [1.17, 6.12, 5.41], [4.71, 3.06, 5.4], [-0.31, 5.61, 7.55], [-1.19, 1.01, 7.53], [-4.72, 4.07, 7.54], [2.36, 5.09, 7.54], [0.59, 3.05, 7.53], [3.23, 2.54, 7.55], [-2.08, 3.55, 7.55], [2.05, 3.56, 9.63], [-3.24, 4.58, 9.67], [-0.59, 4.05, 9.64], [-2.38, 2.02, 9.66], [4.7, 3.06, 9.67], [1.14, 6.1, 9.67], [0.3, 1.52, 9.66], [-1.17, 1.06, 11.73], [-4.66, 4.02, 11.74], [0.62, 3.01, 11.8], [2.34, 5.08, 11.79], [3.26, 2.5, 11.76], [-2.1, 3.52, 11.83], [2.1, 3.58, 14.01], [-2.33, 5.14, 14.07], [-3.25, 2.6, 14.08], [-0.6, 3.06, 14.07], [4.69, 4.07, 14.12], [0.38, 5.64, 13.93], [1.17, 1.11, 14.11], [-0.3, 1.56, 16.17], [-1.15, 6.17, 16.09], [-4.7, 3.11, 16.18], [3.24, 4.63, 16.18], [0.59, 4.12, 16.14], [2.38, 2.08, 16.18], [-2.05, 3.6, 16.22], [2.06, 3.6, 18.27], [-3.23, 2.58, 18.3], [-0.58, 3.09, 18.29], [-2.35, 5.14, 18.29], [1.18, 1.04, 18.31], [0.3, 5.64, 18.28], [4.72, 4.1, 18.31], [-1.17, 6.14, 20.44], [-0.3, 1.55, 20.45], [-4.71, 3.08, 20.45], [3.25, 4.61, 20.45], [0.6, 4.1, 20.46], [2.37, 2.06, 20.46], [-2.06, 3.59, 20.47], [2.07, 3.58, 22.54], [-3.23, 2.56, 22.58], [-0.59, 3.08, 22.58], [-2.37, 5.11, 22.58], [0.32, 5.63, 22.58], [1.17, 1.04, 22.59], [4.71, 4.08, 22.59], [1.48, 7.64, 3.25], [5.02, 4.61, 3.26], [5.88, 9.19, 3.26], [9.43, 6.12, 3.26], [6.79, 6.65, 3.26], [8.56, 8.68, 3.26], [4.13, 7.15, 3.3], [8.26, 7.14, 5.38], [3.83, 5.61, 5.38], [5.6, 7.65, 5.38], [2.95, 8.17, 5.39], [6.5, 5.1, 5.4], [7.37, 9.69, 5.4], [10.91, 6.64, 5.4], [5.89, 9.18, 7.54], [5.01, 4.59, 7.53], [1.46, 7.65, 7.54], [8.56, 8.67, 7.55], [6.78, 6.63, 7.55], [9.44, 6.11, 7.54], [4.12, 7.14, 7.56], [8.27, 7.14, 9.63], [2.94, 8.16, 9.68], [5.6, 7.63, 9.66], [3.82, 5.61, 9.66], [10.91, 6.65, 9.67], [7.36, 9.67, 9.67], [6.5, 5.08, 9.67], [5.86, 9.14, 11.73], [4.99, 4.64, 11.73], [1.51, 7.57, 11.79], [6.8, 6.59, 11.77], [8.51, 8.67, 11.79], [9.43, 6.12, 11.79], [4.08, 7.14, 11.83], [8.27, 7.18, 13.99], [3.87, 8.71, 14.08], [2.96, 6.16, 14.07], [5.61, 6.66, 14.08], [10.88, 7.68, 13.98], [6.56, 9.22, 14.12], [7.35, 4.7, 14.1], [5.89, 5.14, 16.18], [5.04, 9.72, 16.18], [1.48, 6.68, 16.14], [9.46, 8.2, 16.13], [6.8, 7.68, 16.17], [8.58, 5.65, 16.16], [4.14, 7.18, 16.22], [8.28, 7.18, 18.27], [2.95, 6.15, 18.29], [5.61, 6.66, 18.3], [3.84, 8.7, 18.3], [7.38, 4.63, 18.31], [6.5, 9.22, 18.31], [10.92, 7.68, 18.3], [5.02, 9.72, 20.45], [5.9, 5.12, 20.45], [1.48, 6.66, 20.44], [9.45, 8.19, 20.46], [6.8, 7.68, 20.46], [8.56, 5.64, 20.45], [4.13, 7.16, 20.48], [8.26, 7.16, 22.54], [2.96, 6.13, 22.58], [5.61, 6.66, 22.58], [3.83, 8.69, 22.58], [6.51, 9.2, 22.59], [7.37, 4.62, 22.59], [10.91, 7.65, 22.59], [-4.71, 11.22, 3.26], [-1.17, 8.19, 3.26], [-0.32, 12.77, 3.26], [3.23, 9.7, 3.26], [0.59, 10.22, 3.26], [2.36, 12.25, 3.26], [-2.07, 10.72, 3.3], [2.06, 10.72, 5.37], [-2.36, 9.19, 5.39], [-0.6, 11.23, 5.4], [-3.24, 11.74, 5.39], [0.3, 8.67, 5.41], [1.17, 13.27, 5.4], [4.71, 10.21, 5.39], [-0.31, 12.75, 7.54], [-1.18, 8.17, 7.55], [-4.73, 11.22, 7.53], [2.35, 12.24, 7.55], [0.58, 10.19, 7.56], [3.24, 9.69, 7.55], [-2.07, 10.7, 7.57], [2.05, 10.7, 9.63], [-3.25, 11.73, 9.66], [-0.6, 11.2, 9.69], [-2.35, 9.15, 9.69], [4.7, 10.21, 9.68], [1.16, 13.25, 9.67], [0.26, 8.65, 9.71], [-0.38, 12.75, 11.74], [-4.7, 11.19, 11.72], [0.57, 10.18, 11.79], [2.33, 12.22, 11.77], [3.23, 9.68, 11.76], [-2.08, 10.74, 11.85], [2.06, 10.74, 14.02], [-2.33, 12.29, 14.09], [-3.25, 9.76, 14.05], [-0.58, 10.24, 14.08], [4.68, 11.22, 14.11], [0.38, 12.79, 14.11], [1.17, 8.3, 14.1], [-0.31, 8.71, 16.15], [-1.16, 13.29, 16.18], [-4.7, 10.26, 16.18], [3.24, 11.78, 16.18], [0.6, 11.26, 16.18], [2.38, 9.23, 16.18], [-2.06, 10.75, 16.22], [2.07, 10.75, 18.28], [-3.24, 9.72, 18.29], [-0.58, 10.24, 18.3], [-2.36, 12.28, 18.3], [1.18, 8.2, 18.3], [0.31, 12.8, 18.32], [4.73, 11.26, 18.31], [-1.17, 13.29, 20.45], [-0.3, 8.7, 20.44], [-4.71, 10.24, 20.45], [3.25, 11.77, 20.46], [0.6, 11.25, 20.46], [2.36, 9.21, 20.46], [-2.06, 10.74, 20.47], [2.07, 10.74, 22.54], [-3.23, 9.71, 22.58], [-0.59, 10.23, 22.58], [-2.37, 12.26, 22.58], [0.32, 12.78, 22.59], [1.17, 8.2, 22.59], [4.71, 11.23, 22.59], [-0.46, 5.54, 11.68]], "top_of_the_easiest_route_A": [[2.06, 3.58, 1.09], [-0.6, 4.1, 1.16], [-2.34, 2.05, 1.16], [-3.25, 4.58, 1.16], [0.36, 1.55, 1.19], [1.16, 6.06, 1.19], [4.67, 3.12, 1.19], [-4.67, 3.12, 24.66], [-0.36, 1.55, 24.66], [-1.16, 6.06, 24.66], [2.34, 2.05, 24.69], [3.25, 4.58, 24.69], [0.6, 4.1, 24.69], [-2.06, 3.58, 24.75], [8.26, 7.15, 1.09], [5.6, 7.68, 1.16], [3.85, 5.62, 1.16], [2.94, 8.16, 1.16], [6.56, 5.12, 1.19], [7.35, 9.64, 1.19], [10.87, 6.7, 1.19], [1.52, 6.7, 24.66], [5.83, 5.12, 24.66], [5.04, 9.64, 24.66], [8.54, 5.62, 24.69], [9.45, 8.16, 24.69], [6.8, 7.68, 24.69], [4.13, 7.15, 24.75], [2.06, 10.73, 1.09], [-0.6, 11.26, 1.16], [-2.34, 9.2, 1.16], [-3.25, 11.74, 1.16], [0.36, 8.7, 1.19], [1.16, 13.22, 1.19], [4.67, 10.27, 1.19], [-4.67, 10.27, 24.66], [-0.36, 8.7, 24.66], [-1.16, 13.22, 24.66], [2.34, 9.2, 24.69], [3.25, 11.74, 24.69], [0.6, 11.26, 24.69], [-2.06, 10.73, 24.75], [-4.7, 4.07, 3.26], [-1.17, 1.04, 3.25], [-0.31, 5.62, 3.26], [3.24, 2.55, 3.26], [0.6, 3.08, 3.26], [2.37, 5.11, 3.25], [-2.06, 3.58, 3.3], [2.08, 3.58, 5.37], [-2.35, 2.05, 5.39], [-0.58, 4.09, 5.38], [-3.24, 4.61, 5.4], [0.31, 1.53, 5.39], [1.19, 6.13, 5.4], [4.73, 3.08, 5.4], [-0.29, 5.63, 7.53], [-1.17, 1.03, 7.53], [-4.7, 4.09, 7.55], [2.38, 5.12, 7.54], [0.62, 3.05, 7.5], [3.26, 2.56, 7.53], [-2.06, 3.58, 7.54], [2.06, 3.58, 9.63], [-3.17, 4.61, 9.72], [-0.55, 4.07, 9.55], [-2.35, 2.09, 9.69], [4.72, 3.09, 9.66], [1.16, 6.12, 9.65], [0.33, 1.56, 9.64], [-1.13, 1.24, 11.79], [-4.63, 4.04, 11.75], [2.28, 5.12, 11.77], [3.3, 2.58, 11.78], [-1.07, 4.51, 11.86], [2.07, 3.59, 14.02], [-2.38, 5.08, 14.08], [-3.25, 2.57, 14.03], [-0.62, 3.08, 14.01], [4.66, 4.02, 14.1], [0.28, 5.58, 13.9], [1.13, 1.06, 14.12], [-0.33, 1.52, 16.19], [-1.19, 6.11, 16.15], [-4.72, 3.07, 16.16], [3.21, 4.6, 16.16], [0.57, 4.09, 16.12], [2.35, 2.04, 16.17], [-2.07, 3.56, 16.19], [2.04, 3.57, 18.28], [-3.26, 2.55, 18.3], [-0.6, 3.06, 18.28], [-2.37, 5.1, 18.29], [1.16, 1.02, 18.31], [0.29, 5.61, 18.28], [4.7, 4.08, 18.31], [-1.18, 6.12, 20.44], [-0.31, 1.53, 20.45], [-4.72, 3.07, 20.45], [3.23, 4.6, 20.45], [0.58, 4.09, 20.45], [2.35, 2.04, 20.46], [-2.07, 3.57, 20.47], [2.06, 3.58, 22.54], [-3.24, 2.55, 22.59], [-0.6, 3.08, 22.58], [-2.37, 5.1, 22.59], [0.31, 5.62, 22.58], [1.17, 1.04, 22.59], [4.7, 4.07, 22.59], [1.49, 7.65, 3.26], [5.03, 4.62, 3.26], [5.88, 9.2, 3.26], [9.44, 6.13, 3.26], [6.79, 6.65, 3.26], [8.57, 8.68, 3.26], [4.14, 7.16, 3.3], [8.27, 7.16, 5.37], [3.85, 5.63, 5.38], [5.62, 7.67, 5.38], [2.96, 8.18, 5.39], [6.51, 5.11, 5.4], [7.38, 9.7, 5.4], [10.92, 6.66, 5.41], [5.9, 9.21, 7.54], [5.03, 4.61, 7.54], [1.49, 7.66, 7.54], [8.57, 8.69, 7.55], [6.8, 6.65, 7.56], [9.46, 6.14, 7.57], [4.14, 7.16, 7.57], [8.27, 7.16, 9.64], [2.98, 8.18, 9.66], [5.62, 7.68, 9.68], [3.84, 5.63, 9.67], [10.96, 6.63, 9.74], [7.38, 9.71, 9.67], [6.53, 5.12, 9.67], [5.83, 9.26, 11.75], [5.06, 4.68, 11.74], [1.54, 7.62, 11.74], [6.81, 6.64, 11.78], [8.54, 8.69, 11.77], [9.42, 6.23, 11.82], [4.12, 7.14, 11.83], [8.23, 7.15, 14.04], [3.84, 8.68, 14.08], [2.91, 6.13, 14.07], [5.57, 6.61, 14.07], [10.82, 7.61, 14.1], [6.54, 9.17, 14.12], [7.34, 4.66, 14.12], [5.86, 5.1, 16.18], [5.01, 9.68, 16.18], [1.45, 6.65, 16.14], [9.41, 8.17, 16.18], [6.76, 7.65, 16.19], [8.54, 5.62, 16.2], [4.11, 7.14, 16.21], [8.24, 7.15, 18.29], [2.93, 6.13, 18.29], [5.59, 6.64, 18.3], [3.82, 8.68, 18.3], [7.36, 4.59, 18.31], [6.48, 9.19, 18.32], [10.9, 7.65, 18.32], [5.01, 9.7, 20.45], [5.88, 5.11, 20.45], [1.47, 6.64, 20.45], [9.43, 8.17, 20.46], [6.78, 7.66, 20.46], [8.55, 5.62, 20.46], [4.12, 7.15, 20.48], [8.26, 7.15, 22.54], [2.95, 6.12, 22.58], [5.6, 6.65, 22.59], [3.82, 8.68, 22.58], [6.5, 9.2, 22.59], [7.36, 4.61, 22.59], [10.9, 7.65, 22.59], [-4.7, 11.23, 3.26], [-1.17, 8.2, 3.26], [-0.31, 12.78, 3.26], [3.24, 9.71, 3.26], [0.6, 10.23, 3.26], [2.37, 12.26, 3.26], [-2.06, 10.73, 3.3], [2.07, 10.73, 5.37], [-2.35, 9.2, 5.39], [-0.58, 11.24, 5.39], [-3.23, 11.76, 5.39], [0.31, 8.69, 5.41], [1.19, 13.29, 5.41], [4.72, 10.23, 5.39], [-0.29, 12.78, 7.53], [-1.17, 8.18, 7.55], [-4.7, 11.24, 7.53], [2.38, 12.27, 7.55], [0.6, 10.22, 7.55], [3.26, 9.72, 7.55], [-2.06, 10.73, 7.57], [2.08, 10.74, 9.62], [-3.22, 11.77, 9.67], [-0.58, 11.24, 9.66], [-2.35, 9.2, 9.68], [4.72, 10.26, 9.67], [1.19, 13.28, 9.67], [0.33, 8.69, 9.69], [-0.35, 12.77, 11.73], [-1.14, 8.28, 11.78], [-4.63, 11.18, 11.76], [0.63, 10.25, 11.77], [2.32, 12.27, 11.77], [3.26, 9.73, 11.76], [-2.04, 10.72, 11.83], [2.05, 10.7, 14.02], [-2.36, 12.26, 14.09], [-3.27, 9.73, 14.08], [-0.62, 10.2, 14.08], [4.64, 11.18, 14.1], [0.34, 12.74, 14.11], [1.13, 8.24, 14.09], [-0.33, 8.67, 16.18], [-1.18, 13.26, 16.18], [-4.73, 10.23, 16.18], [3.22, 11.76, 16.16], [0.57, 11.22, 16.18], [2.35, 9.19, 16.17], [-2.08, 10.72, 16.22], [2.05, 10.72, 18.28], [-3.26, 9.7, 18.3], [-0.6, 10.21, 18.3], [-2.38, 12.26, 18.3], [1.16, 8.17, 18.31], [0.29, 12.77, 18.31], [4.7, 11.23, 18.3], [-1.18, 13.28, 20.45], [-0.31, 8.68, 20.44], [-4.73, 10.22, 20.45], [3.24, 11.75, 20.46], [0.58, 11.24, 20.46], [2.35, 9.2, 20.46], [-2.07, 10.73, 20.48], [2.06, 10.73, 22.54], [-3.24, 9.7, 22.59], [-0.6, 10.23, 22.58], [-2.37, 12.26, 22.58], [0.31, 12.77, 22.59], [1.17, 8.19, 22.59], [4.7, 11.22, 22.59], [0.81, 2.9, 11.83]]}, "run_times": ["search for forms and paths on the learned potential PET-MAD, 18 runs (95 to 253 atoms): 2 to 2,188 s each on 8 vCPUs (AMD EPYC, Intel Xeon).", "search for forms and paths on the learned potential PET-MAD, 2 runs (251 to 253 atoms): 3,569 to 6,073 s each on 16 vCPUs (AMD EPYC).", "force constants on the learned potential PET-MAD, from which DFT's optimiser starts, 15 runs (251 to 253 atoms): 75 to 498 s each on 8 vCPUs (AMD EPYC, Intel Xeon).", "r²SCAN relaxations of forms, paths and saddles in the DFT code, 18 runs (251 to 253 atoms): 17 to 257 s each on one H100.", "r²SCAN single point, with a search for lower electronic states, in the DFT code, 17 runs (251 to 253 atoms): 82 to 131 s each on one H100.", "PBEsol stresses of the perfect crystal, for its lattice, in the DFT code (2 atoms): 13 s on 16 vCPUs (AMD EPYC).", "PBEsol single point, with a search for lower electronic states, in the DFT code, 7 runs (251 to 253 atoms): 43 to 54 s each on one H100.", "RPBE stresses of the perfect crystal, for its lattice, in the DFT code (2 atoms): 13 s on 16 vCPUs (AMD EPYC).", "RPBE single point, with a search for lower electronic states, in the DFT code, 7 runs (251 to 253 atoms): 44 to 57 s each on one H100.", "r²SCAN single point, with a search for lower electronic states, in the DFT code (252 atoms): 91 s on one H200.", "PBEsol single point, with a search for lower electronic states, in the DFT code (252 atoms): 43 s on one H200.", "RPBE single point, with a search for lower electronic states, in the DFT code (252 atoms): 50 s on one H200.", "r²SCAN relaxations of forms, paths and saddles in the DFT code, 6 runs (95 to 96 atoms): 190 to 654 s each on 8 vCPUs (AMD EPYC 9755, Intel Xeon 6975P-C).", "r²SCAN single point, with a search for lower electronic states, in the DFT code, 6 runs (95 to 96 atoms): 676 to 1,198 s each on 8 vCPUs (AMD EPYC, AMD EPYC 9755, Intel Xeon 6975P-C).", "PBEsol single point, with a search for lower electronic states, in the DFT code, 4 runs (95 to 96 atoms): 238 to 404 s each on 8 vCPUs (AMD EPYC, AMD EPYC 9755).", "RPBE single point, with a search for lower electronic states, in the DFT code, 4 runs (95 to 96 atoms): 251 to 828 s each on 8 vCPUs (AMD EPYC, AMD EPYC 9755, Intel Xeon Platinum 8488C)."]}